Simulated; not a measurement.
{"title": "A matched pair for the selective deposition of Mo: MoO₂(acac)₂, with aniline as the inhibitor, on Mo(110) and on Al₂O₃", "precursor": "MoO₂(acac)₂ [bis(acetylacetonato)dioxomolybdenum]", "inhibitor": "aniline", "co-reactant": "H₂ [hydrogen]", "series": ["Selective deposition: each precursor, after aniline, on two surfaces. The first is bare Mo(110), and the second is amorphous Al₂O₃ with 7.2 OH per nm²", "Selective deposition: MoO₂(acac)₂ [bis(acetylacetonato)dioxomolybdenum], after each inhibitor, on two surfaces. The first is bare Mo(110), and the second is amorphous Al₂O₃ with 7.2 OH per nm²"], "method": "Plane-wave PAW DFT, on periodic slabs. Learned potentials quenched any glass and proposed the poses and paths, and r²SCAN+rVV10 refined the lowest, so it gives the structures, bond lengths and charges. The other functionals' energies are single points on those structures, with hybrids only where the slab has a gap. A lower pose or path may exist, and only a few sorts of first reaction were searched. On a layer those were up to three sorts at what is left of the surface, and one attack on the inhibitor.", "known_errors": "Such calculations failed our test of whether they predict a measured selectivity. A kinetic rule, which we fixed beforehand, turned their energies into a call of growth on one surface, on the other, or with no selectivity. It was right for 22 of 50 published cases (44%), where always saying “no selectivity” is right for 25. Of the 25 selective cases it got 6 and had 3 backwards, and it called 9 of the other 25 selective. Where all the functionals agreed it was right for 19 of 38. On 24 further cases it got 11, as does that same guess. This tests the slabs, the energies and that rule together, and says nothing of any one energy's accuracy. The simpler comparisons of rates that are given here weren't tested themselves, and neither they nor the methods' agreement should be read as a forecast of whether or where a film grows. Each surface is one small, ideal patch, which is taken to stay as it is. A rate is that of the most reactive site that was found, however scarce, so a face with few such sites can seem as reactive as one with many. Steps, grain boundaries, dirt, later reactions, the precursor's decomposition in the gas and the growth of nuclei are left out, so a ratio of first steps' rates isn't a film's selectivity. This method's transition states missed our check against measurements: r²SCAN+rVV10 put 18 of 19, mostly of small molecules on silicon and metals, lower against the gas than experiments do, and was off by 0.38 eV on average (76% of their mean size, or 3.7 decades in a rate at 250 °C), and rev-vdW-DF2 by 0.30 eV (59%). A second check judged r²SCAN+rVV10's mean errors by pass marks that we fixed beforehand. Its measurements are mostly of small molecules, and its desorptions mostly of weakly bound ones, near 200 K. The 55 free-energy barriers to desorption from metals were 22% off, mostly too high, which passes, but is no better than guessing one value for all (rev-vdW-DF2 was 30% off, mostly too low, and misses). Without Au and Ag r²SCAN+rVV10's error is 32%, which would miss. The 31 on bare oxides and graphite were 18% off, which passes (rev-vdW-DF2 was 29% off, and misses). The 20 prefactors of desorption were 1.5 decades off, mostly too high, which only just passes, but is no better than guessing one value for all. The 16 free-energy barriers to a first reaction on metals were 26% off, mostly too low, which misses (rev-vdW-DF2 was 26% off, mostly too low, and misses). The 14 free-energy barriers to a layer's decomposition on metals were 51% off, mostly too high, which misses, and is no better than guessing one value for all (rev-vdW-DF2 was 50% off, and misses). The worst was four times too high, in a perfect layer that left its fragments no free site, and 3 more layers gave no value. The 10 chances that a precursor reacts at a collision were 4.2 decades off, too high in 8, which misses, and is no better than guessing one value for all (rev-vdW-DF2 was 4.0 decades off, too high in 8, and misses). About half of those references are our estimates from the dose that saturates a face, whereas the calculation is for its best site. The 12 chances that H₂ or CH₄ reacts at a collision with a metal were 1.6 decades off, too high in 12, which passes (rev-vdW-DF2 was 1.0 decades off, too high in 10, and passes). The 43 full layers' densities were 27% off, which misses. On metals the outcome was right for 42 of 43 molecules that react on heating, and 18 of 27 that leave whole, which misses. Another 5 of its slowest cases hadn't ended. No rate was checked for a precursor of Mo, Ru or Hf, on a native oxide, or for any precursor on a layer. The Al₂O₃ slab isn't in its lowest form. The values here count from the slab as it was prepared, unless they say otherwise.", "definitions": "Energies are electronic ones, in eV, with no zero-point term. A binding energy, a top and a reaction energy count from the surface and the molecule apart, and are negative where they lie lower. A reaction's top is its highest saddle, or what stands in for one, and its products may lie higher still. Its barrier is that top above the whole molecule's bound state, as it's given. No barrier was searched between that state and the gas or a path's start, so the desorption barrier is taken as the binding's size. A reaction's values are those of the site where its path was followed, and its product may lie lower at another. A table of the fastest reaction's rates takes each method's own fastest at each temperature. But on a layer each reaction's way in from the gas was followed too, and gives the top where it's the harder step. A layer's loss counts from the intact layer, with any co-reactant apart. It's that of one of the better-held molecules, so a weaker one may go sooner, and the last ones later. A method that has no value for it is given r²SCAN+rVV10's in the fates. Those and the uptakes are a freshly dosed layer's, before any co-reactant. A star marks what is bound to the surface, and ·H a molecule or ligand that has taken up a hydrogen.", "rates": {"about": "Rates are by transition-state theory, from each named method's energies on r²SCAN+rVV10's structures, with a value for each temperature. The spread is the range of the methods' logarithms. rev-vdW-DF2 and optB88-vdW are close kin, so their agreement shows little. Gases are ideal, with their translation, rigid rotation, symmetry number and spin. Calculated vibrations are r²SCAN+rVV10's harmonic ones, of the whole molecule and of the surface's light atoms that it engages. A small imaginary one counts as real, and any under 50 cm⁻¹ is raised to that. Estimated vibrations come from a rule of ours, which turns a gas's rigid motions into soft vibrations and is fitted to calculated ones, so their prefactors are only typical ones. On 919 calculated states, most of them outside that fit, it misses the free energy's thermal part by 12% on average (about 13-fold in a rate at 280 °C), and by far more with bulky ligands, so it's shifted to match a like calculated state where there is one. For a bulky precursor that is bonded or reacting on an insulator's layer, that shift instead comes from fits of ours to how tightly its structure is held, made on about 4,000 calculated states. With each face left out in turn, they miss those states' thermal part by 5% on average (about threefold in a rate at 250 °C). They're less sure in the most crowded states, and at a top that is no saddle. On a conductor's layer the same fits are used, and are less sure, since they were made on insulators. They're corrected there by half of their mean miss on the clean face, for that precursor or else for others. Every site is taken to cover 0.2 nm², to match the calculated one, to ignore its neighbours and to trap each molecule that strikes it while it's empty. Desorption follows from that by detailed balance. “At once” marks a constant over kT/h, about 10¹³ s⁻¹, where this theory fails and no spread is given. A reaction's rate is how fast an unreacted site is converted for good, if that were its only reaction. A product can fall back until its by-product leaves, or until a further step uses it up, which is assumed to take a second. Only the time that a site spends unreacted is counted, so a rate can exceed that step's. A layer's group that leaves as a molecule counts as lost only once it's in the gas. An H atom that splits off an arriving molecule on a metal is assumed not to return. The rate includes the wait for a molecule, so it can't exceed the collisions, and methods that all reach that limit may still differ on the barrier. Tunnelling, other conformers and a weakly bound molecule's free gliding are left out, so the spread isn't the whole error. These are single steps on an ideal face, and not rates of growth.", "celsius": [150, 250, 350], "pressures_Pa": {"precursor": 10, "inhibitor": 100, "co-reactant": 100}}, "surfaces": {"Mo(110)": {"is": "bare Mo(110)", "work_function_eV": {"r²SCAN+rVV10": 4.75}}, "Al₂O₃": {"is": "amorphous Al₂O₃ with 7.2 OH per nm²", "note": "This is one patch of 1.1 nm² of one glass, whose sites differ from each other and from other patches'.", "slab's_band_edges_from_the_vacuum_eV": {"r²SCAN+rVV10": {"highest_filled": -6.72, "lowest_empty": -2.13}, "HSE06-D3(BJ)": {"highest_filled": -7.6, "lowest_empty": -1.92}}}}, "precursor_on_the_clean_surfaces": {"Mo(110)": {"cell": "1.54 nm², 88 atoms before the gas, 3×3 k-points and 540 eV", "doubts": ["Some of these results are doubtful; see the notes after them."], "whole_molecule": {"held_by": "3 bonds between its Mo and the face's Mo, 7 bonds between its O and the face's Mo and 4 bonds between its C and the face's Mo", "shortest_distances_Å": {"its Mo to the face's Mo": 2.65, "its O to the face's Mo": 2.0, "its C to the face's Mo": 2.25}, "its_most_stretched_bond": "Mo–O, by 22%", "bader_charge_of_the_bound_molecule_e": -2.66, "binding_energy_eV": {"r²SCAN+rVV10": -6.31, "rev-vdW-DF2": -5.73, "optB88-vdW": -5.69, "spread": "0.62 eV (10%)"}, "vibrations": "calculated", "desorption": {"log10_prefactor_per_second_at_250_C": 22.5, "log10_rate_constant_per_second": {"r²SCAN+rVV10": [-52.9, -38.5, -28.7], "rev-vdW-DF2": [-46.1, -32.9, -24.1], "optB88-vdW": [-45.5, -32.5, -23.7], "spread": [7.4, 6.0, 5.0]}}}, "fastest_reaction_by_r²SCAN+rVV10_at_250_C": {"equation": "MoO₂(acac)₂ → C₁₀H₁₃MoO₆* + H*, by C–H scission", "doubts": ["Some of these results are doubtful; see the notes after them."], "sort": "scission of one of its C–H bonds", "lengths_at_its_top_Å": {"C–H, parting": 1.47}, "bader_charge_of_the_gas's_atoms_at_its_end_e": -3.12, "reaction_energy_eV": {"r²SCAN+rVV10": -7.45, "rev-vdW-DF2": -6.67, "optB88-vdW": -6.62, "spread": "0.83 eV (11%)"}, "vibrations": "calculated", "notes_on_the_results": {"doubts": ["Its reaction energy is that of a lower form of the product, to which no way was calculated."]}}, "other_reactions": [{"equation": "MoO₂(acac)₂ → MoO(acac)₂* + O*", "doubts": ["Some of these results are doubtful; see the notes after them."], "r²SCAN+rVV10": {"reaction_energy_eV": -7.48}, "notes_on_the_results": {"doubts": ["Another proposed path, which might be lower, came to nothing in DFT.", "Its top has no imaginary vibration among the atoms that were moved, so it's very flat, or needs more of the face to move.", "One of its bonds parts where no saddle was located, so its saddle is that of another stage.", "In its product's settled form a further bond (Mo–O) is 33% longer than in the gas, and so has all but parted.", "Its reaction energy is that of a lower form of the product, to which no way was calculated."]}}], "notes_on_the_results": {"doubts": ["The bound molecule has a bond far longer than in the gas (Mo–O, by 22%), so it's only loosely called whole.", "One of its paths starts from a minimum at about -6.7 eV in r²SCAN+rVV10, which lies below the bound molecule but wasn't counted as whole. A molecule that settles there is held more firmly, and may face higher barriers, than is given."]}}, "Al₂O₃": {"cell": "2.22 nm², 222 atoms before the gas, 1×1 k-points and 540 eV", "doubts": ["Some of these results are doubtful; see the notes after them."], "whole_molecule": {"held_by": "1 bond between its O and the face's Al and 1 hydrogen bond between its O and the face's H", "shortest_distances_Å": {"its O to the face's Al": 1.89, "its O to the face's H": 2.28}, "its_most_stretched_bond": "Mo–O, by 3%", "bader_charge_of_the_bound_molecule_e": -0.01, "binding_energy_eV": {"r²SCAN+rVV10": -2.11, "rev-vdW-DF2": -1.88, "optB88-vdW": -2.26, "HSE06-D3(BJ)": -2.2, "ωB97M-V": -2.09, "spread": "0.38 eV (18%)"}, "vibrations": "calculated", "desorption": {"log10_prefactor_per_second_at_250_C": 20.7, "log10_rate_constant_per_second": {"r²SCAN+rVV10": [-3.1, 1.5], "rev-vdW-DF2": [-0.3, 3.7, 6.4], "optB88-vdW": [-4.9, 0.0, 3.3], "HSE06-D3(BJ)": [-4.1, 0.6, 3.8], "ωB97M-V": [-2.9, 4.7]}}}, "fastest_reaction_by_r²SCAN+rVV10_at_250_C": {"equation": "O–H* + MoO₂(acac)₂ → O–MoO₂(acac)* + Hacac", "doubts": ["Its top is the highest structure on the lowest way through all that DFT's search calculated, and may be no true saddle.", "Some of these results are doubtful; see the notes after them."], "sort": "exchange of its acac with the face's O–H", "lengths_at_its_top_Å": {"O–H, parting": 0.98, "H–O, forming": 1.65, "Mo–O, forming": 2.08}, "the_same_with_the_product_settled_to_a_lower_form_which_the_rates_do_not_use_eV": {"r²SCAN+rVV10": -0.96, "rev-vdW-DF2": -0.89, "optB88-vdW": -1.06, "HSE06-D3(BJ)": -1.16, "ωB97M-V": -0.93, "spread": "0.27 eV (28%)"}, "vibrations": "calculated", "log10_prefactor_per_second_at_250_C": 12.7, "notes_on_the_results": {"doubts": ["An approximate top stands in for its transition state, so its rate is rough."]}}, "other_reactions": [{"equation": "O–H* + MoO₂(acac)₂ → O–MoO(OH)(acac)₂*", "doubts": ["Some of these results are doubtful; see the notes after them."], "r²SCAN+rVV10": {"reaction_energy_eV": -1.29}, "notes_on_the_results": {"doubts": ["Its top is a constrained structure, and no saddle.", "At 250 °C its product mostly falls back."]}}, {"equation": "MoO₂(acac)₂ → MoO₂(acac)* + acac* (one of its paths)", "doubts": ["Some of these results are doubtful; see the notes after them."], "r²SCAN+rVV10": {"reaction_energy_eV": -0.62}, "notes_on_the_results": {"doubts": ["It rises to its products, with no saddle.", "At 250 °C its product mostly falls back.", "Another proposed path, which might be lower, came to nothing in DFT."]}}, {"equation": "MoO₂(acac)₂ → MoO₂(acac)* + acac* (one of its paths)", "r²SCAN+rVV10": {"reaction_energy_eV": -1.23}, "notes_on_the_results": {"doubts": ["No path was found."]}}], "notes_on_the_results": {"doubts": ["One of the face's protons moved to, or well towards, another atom under the bound molecule. The binding includes that, and no barrier to it was searched for.", "D3's coefficients for Mo switch near these structures, by a step of about 0.12 eV for each such atom, so HSE06-D3(BJ)'s values are less sure."]}}}, "inhibitor_on_the_clean_surfaces": {"Mo(110)": {"whole_molecule": {"held_by": "10 bonds between its C and the face's Mo and 1 bond between its N and the face's Mo", "shortest_distances_Å": {"its C to the face's Mo": 2.2, "its N to the face's Mo": 2.3}, "its_most_stretched_bond": "C–C, by 5%", "bader_charge_of_the_bound_molecule_e": -0.97, "binding_energy_eV": {"r²SCAN+rVV10": -3.47, "rev-vdW-DF2": -3.16, "optB88-vdW": -2.94, "spread": "0.53 eV (15%)"}, "vibrations": "calculated", "desorption": {"log10_prefactor_per_second_at_250_C": 19.2, "log10_rate_constant_per_second": {"r²SCAN+rVV10": [-22.3, -14.3, -9.0], "rev-vdW-DF2": [-18.6, -11.3, -6.4], "optB88-vdW": [-16.0, -9.2, -4.7], "spread": [6.3, 5.1, 4.3]}}}, "fastest_reaction_by_r²SCAN+rVV10_at_250_C": {"equation": "aniline → NHPh* + H*, by N–H scission", "doubts": ["Some of these results are doubtful; see the notes after them."], "sort": "scission of its N–H bond", "lengths_at_its_top_Å": {"N–H, parting": 1.4}, "bader_charge_of_the_gas's_atoms_at_its_end_e": -1.69, "reaction_energy_eV": {"r²SCAN+rVV10": -3.72, "rev-vdW-DF2": -3.34, "optB88-vdW": -3.16, "spread": "0.56 eV (15%)"}, "vibrations": "calculated", "log10_prefactor_per_second_at_250_C": 13.4, "notes_on_the_results": {"doubts": ["By r²SCAN+rVV10 at 250 °C its H could return within a second, so its rate holds only if that H is carried off.", "Its reaction energy is that of a lower form of the product, to which no way was calculated."]}}, "other_reactions": [{"equation": "aniline → C₆H₆N* + H*, by C–H scission", "r²SCAN+rVV10": {"reaction_energy_eV": -3.48}}]}, "Al₂O₃": {"cell": "1.11 nm², 111 atoms before the gas, 1×1 k-points and 540 eV", "whole_molecule": {"held_by": "1 bond between its N and the face's Al", "shortest_distances_Å": {"its N to the face's Al": 2.1}, "its_most_stretched_bond": "N–C, by 3%", "bader_charge_of_the_bound_molecule_e": 0.04, "binding_energy_eV": {"r²SCAN+rVV10": -1.44, "rev-vdW-DF2": -1.32, "optB88-vdW": -1.52, "HSE06-D3(BJ)": -1.51, "ωB97M-V": -1.55, "spread": "0.23 eV (16%)"}, "vibrations": "calculated", "desorption": {"log10_prefactor_per_second_at_250_C": 18.0, "log10_rate_constant_per_second": {"r²SCAN+rVV10": [2.4, 5.4, 7.4], "rev-vdW-DF2": [3.9, 6.6, 8.4], "optB88-vdW": [1.5, 4.7, 6.8], "HSE06-D3(BJ)": [1.7, 4.8, 6.9], "ωB97M-V": [4.5, 6.6]}}}, "fastest_reaction_by_r²SCAN+rVV10_at_250_C": {"equation": "OH* + aniline → NHPh* + H₂O", "sort": "condensation of its N–H with the face's O–H group", "lengths_at_its_top_Å": {"N–H, parting": 1.31, "H–O, forming": 1.21, "Al–N, forming": 1.96}, "reaction_energy_with_the_by_product_in_the_gas_eV": {"r²SCAN+rVV10": 0.28, "rev-vdW-DF2": 0.31, "optB88-vdW": 0.21, "HSE06-D3(BJ)": 0.16, "ωB97M-V": 0.24, "spread": "0.15 eV (54%)"}, "the_same_with_the_product_settled_to_a_lower_form_which_the_rates_do_not_use_eV": {"r²SCAN+rVV10": 0.14, "rev-vdW-DF2": 0.18, "optB88-vdW": 0.05, "HSE06-D3(BJ)": -0.06, "ωB97M-V": 0.05, "spread": "0.24 eV (171%)"}, "desorption_barrier_of_the_by_product_eV": {"r²SCAN+rVV10": 0.61, "rev-vdW-DF2": 0.57, "optB88-vdW": 0.6, "HSE06-D3(BJ)": 0.6, "ωB97M-V": 0.57, "spread": "0.04 eV (7%)"}, "vibrations": "calculated", "log10_prefactor_per_second_at_250_C": 12.6}, "other_reactions": [{"equation": "aniline → NHPh* + H*, by N–H scission", "r²SCAN+rVV10": {"reaction_energy_eV": -0.71}, "notes_on_the_results": {"doubts": ["At 250 °C its product mostly falls back."]}}]}}, "inhibitor_layers": {"Mo(110)": {"form": "a layer of C₆H₆N from aniline, held by N–Mo and C–Mo bonds (aniline → C₆H₆N* + ½ H₂)", "molecules_in_the_cell": 4, "molecules_per_nm2": 2.6, "height_Å": 2.8, "bonds_to_the_face": {"N–Mo": {"for_each_molecule": 2.2, "mean_Å": 2.29}, "C–Mo": {"for_each_molecule": 9.5, "mean_Å": 2.43}}, "share_of_the_face_hidden_from_above": 0.93, "widest_opening_from_above_Å": 1.1, "widest_opening_with_one_missing_Å": 4.7, "energy_of_adding_the_first_eV": {"r²SCAN+rVV10": -3.3, "rev-vdW-DF2": -3.06, "optB88-vdW": -2.84, "spread": "0.46 eV (14%)"}, "loss_by_H₂": {"equation": "C₆H₆N* + H₂ → aniline + H*", "doubts": ["Some of these results are doubtful; see the notes after them."], "note": "In r²SCAN+rVV10 its top is crossed far faster than this, and the rate is set by the escape of what leaves.", "reaction_energy_with_the_by_product_adsorbed_eV": {"r²SCAN+rVV10": -0.27, "rev-vdW-DF2": -0.11, "optB88-vdW": -0.04, "spread": "0.23 eV (85%)"}, "reaction_energy_with_the_by_product_in_the_gas_eV": {"r²SCAN+rVV10": 2.42, "rev-vdW-DF2": 2.2, "optB88-vdW": 2.02, "spread": "0.40 eV (17%)"}, "the_same_with_the_product_settled_to_a_lower_form_which_the_rates_do_not_use_eV": {"r²SCAN+rVV10": 2.03, "rev-vdW-DF2": 1.83, "optB88-vdW": 1.66, "spread": "0.37 eV (18%)"}, "vibrations": "calculated", "notes_on_the_results": {"doubts": ["A stretch of its way has no located saddle, and a higher one may lie there.", "One of its bonds parts where no saddle was located, so its saddle is that of another stage.", "The layer is crowded, in that its weakest molecule gains 0.5 eV less than a lone one in r²SCAN+rVV10. Any one molecule's loss can relieve that, so a fast loss may only thin the layer."]}}}, "Al₂O₃": {"form": "a layer of C₆H₆N from aniline, held by N–Al bonds, in place of some of the face's OH (aniline + OH* → C₆H₆N* + H₂O)", "molecules_in_the_cell": 5, "molecules_per_nm2": 4.5, "height_Å": 4.5, "bonds_to_the_face": {"N–Al": {"for_each_molecule": 1.4, "mean_Å": 1.93}}, "hydrogen_bonds": {"the face's O–H to its N": {"for_each_molecule": 0.4, "mean_Å": 2.1}}, "share_of_the_face_hidden_from_above": 0.94, "widest_opening_from_above_Å": 1.5, "widest_opening_with_one_missing_Å": 2.7, "face's_protons_left_in_the_cell": {"O–H": 3}, "energy_of_adding_the_first_eV": {"r²SCAN+rVV10": 0.14, "rev-vdW-DF2": 0.19, "optB88-vdW": 0.05, "HSE06-D3(BJ)": -0.06, "ωB97M-V": 0.06, "spread": "0.25 eV (179%)"}, "loss_by_heat": {"equation": "C₆H₆N* + H* → aniline", "doubts": ["Some of these results are doubtful; see the notes after them."], "note": "In r²SCAN+rVV10 its top is crossed far faster than this, and the rate is set by the escape of what leaves.", "reaction_energy_with_the_by_product_adsorbed_eV": {"r²SCAN+rVV10": -0.53, "rev-vdW-DF2": -0.49, "optB88-vdW": -0.52, "HSE06-D3(BJ)": -0.57, "ωB97M-V": -0.64, "spread": "0.15 eV (28%)"}, "reaction_energy_with_the_by_product_in_the_gas_eV": {"r²SCAN+rVV10": 1.11, "rev-vdW-DF2": 1.03, "optB88-vdW": 1.32, "HSE06-D3(BJ)": 1.11, "ωB97M-V": 1.23, "spread": "0.29 eV (26%)"}, "vibrations": "calculated", "log10_rate_per_molecule_per_second": {"r²SCAN+rVV10": [0.8, 4.2, 6.6], "rev-vdW-DF2": [2.2, 5.4, 7.5], "optB88-vdW": [-1.5, 2.4, 5.0], "HSE06-D3(BJ)": [0.4, 3.9, 6.3], "ωB97M-V": [-1.8, 2.1, 4.8], "spread": [4.0, 3.3, 2.7]}, "notes_on_the_results": {"doubts": ["The layer is crowded, in that its weakest molecule gains 0.3 eV less than a lone one in r²SCAN+rVV10. Any one molecule's loss can relieve that, so a fast loss may only thin the layer."]}}, "loss_by_H₂": {"equation": "C₆H₆N* + H₂ → aniline + H*", "doubts": ["Some of these results are doubtful; see the notes after them."], "reaction_energy_with_the_by_product_in_the_gas_eV": {"r²SCAN+rVV10": 1.55, "rev-vdW-DF2": 1.4, "optB88-vdW": 1.68, "HSE06-D3(BJ)": 1.52, "ωB97M-V": 1.68, "spread": "0.28 eV (18%)"}, "vibrations": "calculated", "notes_on_the_results": {"doubts": ["The layer is crowded, in that its weakest molecule gains 0.3 eV less than a lone one in r²SCAN+rVV10. Any one molecule's loss can relieve that, so a fast loss may only thin the layer."]}}, "notes_on_the_results": {"doubts": ["At 200 °C, with the inhibitor at 100 Pa and what it gives off at 0.1 Pa, this layer's free energy is about 1.2 eV a cell above that of the clean face, by r²SCAN+rVV10 and a lone molecule's thermal terms. So it would fill only with more of the inhibitor, or less of that gas."]}}}, "precursor_on_a_full_layer": {"Mo(110)": {"cell": "1.54 nm², with 140 atoms in the slab and its layer, 2×2 k-points and a cutoff of 540 eV", "not_searched": ["The products of an attack at the inhibitor's own N–H didn't keep their bonds as DFT relaxed them."], "whole_molecule": {"held_by": "hydrogen bonding of its O to an inhibitor's H", "shortest_distances_Å": {"its O to an inhibitor's H": 2.05}, "height_of_its_Mo_above_the_undisturbed_layer's_highest_heavy_atom_Å": 3.0, "bader_charge_of_the_bound_molecule_e": -0.35, "binding_energy_eV": {"r²SCAN+rVV10": -1.18, "rev-vdW-DF2": -1.03, "optB88-vdW": -1.34, "spread": "0.31 eV (26%)"}, "vibrations": "estimated", "desorption": {"log10_prefactor_per_second_at_250_C": 18.6, "log10_rate_constant_per_second": {"r²SCAN+rVV10": [5.8, 8.3, 9.9], "rev-vdW-DF2": [7.7, 9.8, 11.2], "optB88-vdW": [3.9, 6.8, 8.6], "spread": [3.8, 3.0, 2.6]}}}, "other_reactions": [{"equation": "MoO₂(acac)₂ → C₁₀H₁₃MoO₆* + H*, by C–H scission", "doubts": ["Some of these results are doubtful; see the notes after them."], "r²SCAN+rVV10": {"reaction_energy_eV": -1.06}, "notes_on_the_results": {"doubts": ["Its product has a MoC₁₀H₁₃O₆ with no bond to the face or the layer. Whether that would stay wasn't calculated."]}}]}, "Al₂O₃": {"note": "These take the layer as given, though r²SCAN+rVV10 doesn't show it to stay at 150 or 250 or 350 °C.", "cell": "1.11 nm², with 166 atoms in the slab and its layer, 1×1 k-points and a cutoff of 540 eV", "doubts": ["Some of these results are doubtful; see the notes after them."], "not_searched": ["The clean face's reaction MoO₂(acac)₂ → MoO₂(acac)* + acac* wasn't searched here.", "The clean face's reaction O–H* + MoO₂(acac)₂ → O–MoO(OH)(acac)₂* wasn't searched here."], "whole_molecule": {"held_by": "no bond or hydrogen bond, going by distances", "shortest_distances_Å": {"its O to an inhibitor's H": 2.43}, "height_of_its_Mo_above_the_undisturbed_layer's_highest_heavy_atom_Å": 2.6, "bader_charge_of_the_bound_molecule_e": -0.03, "binding_energy_eV": {"r²SCAN+rVV10": -0.83, "rev-vdW-DF2": -0.74, "optB88-vdW": -1.07, "HSE06-D3(BJ)": -0.91, "spread": "0.33 eV (40%)"}, "vibrations": "estimated", "desorption": {"log10_prefactor_per_second_at_250_C": 18.6, "log10_rate_constant_per_second": {"r²SCAN+rVV10": [10.0, 11.7, 12.7], "rev-vdW-DF2": [11.1, 12.6, "at once"], "optB88-vdW": [7.2, 9.4, 10.8], "HSE06-D3(BJ)": [9.0, 10.9, 12.1], "spread": [3.9, 3.2, null]}}}, "notes_on_the_results": {"doubts": ["The bound precursor comes within 2.8 Å of its periodic image, so its energy includes that contact.", "D3's coefficients for Mo switch near these structures, by a step of about 0.14 eV for each such atom, so HSE06-D3(BJ)'s values are less sure."]}}}, "precursor_on_a_layer_with_one_molecule_missing": {"Mo(110)": {"cell": "1.54 nm², with 127 atoms in the slab and its layer, 2×2 k-points and a cutoff of 540 eV", "not_searched": ["No further reaction was searched, since in the learned potential the precursor reacts freely with the face itself."], "whole_molecule": {"held_by": "bonding of its Mo to the face's Mo, bonding of its O to the face's Mo and hydrogen bonding of its O to an inhibitor's H", "shortest_distances_Å": {"its Mo to the face's Mo": 2.62}, "height_of_its_Mo_above_the_undisturbed_layer's_highest_heavy_atom_Å": -0.2, "bader_charge_of_the_bound_molecule_e": -2.41, "binding_energy_eV": {"r²SCAN+rVV10": -5.44, "rev-vdW-DF2": -4.85, "optB88-vdW": -5.1, "spread": "0.59 eV (11%)"}, "vibrations": "estimated", "desorption": {"log10_prefactor_per_second_at_250_C": 22.4, "log10_rate_constant_per_second": {"r²SCAN+rVV10": [-41.9, -29.6, -21.3], "rev-vdW-DF2": [-34.8, -23.9, -16.5], "optB88-vdW": [-37.8, -26.3, -18.5], "spread": [7.1, 5.7, 4.8]}}}, "fastest_reaction_by_r²SCAN+rVV10_at_250_C": {"equation": "MoO₂(acac)₂ → C₁₀H₁₃MoO₆* + H*, by C–H scission", "doubts": ["Some of these results are doubtful; see the notes after them."], "sort": "scission of one of its C–H bonds", "lengths_at_its_top_Å": {"C–H, parting": 1.61}, "reaction_energy_eV": {"r²SCAN+rVV10": -5.39, "rev-vdW-DF2": -4.53, "optB88-vdW": -4.74, "spread": "0.86 eV (16%)"}, "vibrations": "estimated", "log10_prefactor_per_second_at_250_C": 13.1, "notes_on_the_results": {"doubts": ["By r²SCAN+rVV10 at 250 °C its H could return within a second, so its rate holds only if that H is carried off."]}}}, "Al₂O₃": {"note": "These take the layer as given, though r²SCAN+rVV10 doesn't show it to stay at 150 or 250 or 350 °C.", "cell": "1.11 nm², with 155 atoms in the slab and its layer, 1×1 k-points and a cutoff of 540 eV", "doubts": ["Some of these results are doubtful; see the notes after them."], "not_searched": ["The clean face's reaction MoO₂(acac)₂ → MoO₂(acac)* + acac* wasn't searched here.", "The clean face's reaction O–H* + MoO₂(acac)₂ → O–MoO(OH)(acac)₂* wasn't searched here."], "whole_molecule": {"held_by": "no bond or hydrogen bond, going by distances", "shortest_distances_Å": {"its O to an inhibitor's H": 2.34}, "height_of_its_Mo_above_the_undisturbed_layer's_highest_heavy_atom_Å": 1.5, "bader_charge_of_the_bound_molecule_e": -0.03, "binding_energy_eV": {"r²SCAN+rVV10": -0.86, "rev-vdW-DF2": -0.73, "optB88-vdW": -1.11, "HSE06-D3(BJ)": -0.95, "spread": "0.38 eV (44%)"}, "vibrations": "estimated", "desorption": {"log10_prefactor_per_second_at_250_C": 18.6, "log10_rate_constant_per_second": {"r²SCAN+rVV10": [9.7, 11.4, 12.5], "rev-vdW-DF2": [11.2, 12.6, "at once"], "optB88-vdW": [6.6, 8.9, 10.5], "HSE06-D3(BJ)": [8.6, 10.5, 11.8], "spread": [3.7, null]}}}, "fastest_reaction_by_r²SCAN+rVV10_at_250_C": {"equation": "[C₆H₅N]H* + MoO₂(acac)₂ → [C₆H₅N]MoO₂(acac)* + Hacac, where the inhibitor's group is in square brackets", "doubts": ["Some of these results are doubtful; see the notes after them."], "sort": "an attack at the inhibitor's own N–H", "lengths_at_its_top_Å": {"N–H, parting": 1.42, "H–O, forming": 1.14, "Mo–N, forming": 2.08}, "reaction_energy_with_the_by_product_in_the_gas_eV": {"r²SCAN+rVV10": 0.01, "rev-vdW-DF2": 0.13, "optB88-vdW": -0.1, "HSE06-D3(BJ)": -0.14, "spread": "0.27 eV"}, "desorption_barrier_of_the_by_product_eV": {"r²SCAN+rVV10": 0.53, "rev-vdW-DF2": 0.47, "optB88-vdW": 0.67, "HSE06-D3(BJ)": 0.53, "spread": "0.20 eV (38%)"}, "vibrations": "calculated and estimated", "log10_prefactor_per_second_at_250_C": 10.3, "notes_on_the_results": {"doubts": ["Other bonds changed too, or an inhibitor was pushed up, and the energies include that."]}}, "notes_on_the_results": {"doubts": ["The bound precursor comes within 2.6 Å of its periodic image, so its energy includes that contact.", "D3's coefficients for Mo switch near these structures, by a step of about 0.15 eV for each such atom, so HSE06-D3(BJ)'s values are less sure."]}}}, "run_times": {"about": "Measured hours of all the calculations that this pair draws on, most of which other records share. A card is a GPU.", "programs": ["dft", "dft", "PET-MAD-S 1.6.0", "dft-python", "simple-dftd3 1.7"], "r²SCAN+rVV10": {"core_hours": 2531.13, "card_hours": 0.94}, "rev-vdW-DF2": {"core_hours": 225.55}, "optB88-vdW": {"core_hours": 218.99}, "HSE06-D3(BJ)": {"core_hours": 89.29, "card_hours": 0.12}, "ωB97M-V": {"core_hours": 335.65, "card_hours": 0.19}, "searches, and other runs": {"core_hours": 1387.68, "card_hours": 0.53}}}